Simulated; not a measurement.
{"material": "Si₀.₉₀₆₂₅Ge₀.₀₉₃₇₅/Si₀.₅₆₂₅Ge₀.₄₃₇₅ on Si(001)", "family": "junctions of silicon, germanium and tin", "design": {"substrate": "Si", "face": "001", "first": "Si0.90625Ge0.09375", "second": "Si0.5625Ge0.4375"}, "junction": "Si₀.₉₀₆₂₅Ge₀.₀₉₃₇₅/Si₀.₅₆₂₅Ge₀.₄₃₇₅ on Si(001)", "substrate": "Si", "face": "001", "method": "VASP. Each layer is strained to the substrate's lattice and relaxed in r²SCAN+rVV10. Its band edges are HSE06's, plus the shift that spin–orbit coupling gives the valence edge in r²SCAN. A superlattice of the two, relaxed in r²SCAN, lines them up. An alloy's conduction edge is the centre of its lowest unfolded valley. Its valence edge comes from the centre of its cell's three top levels, split again by the standard three-band formula, with its parents' calculated splitting under this strain and the cell's own strength of spin–orbit coupling.", "check_against_measurements": {"summary": "Against 19 measured junctions on (001), the barrier for holes missed by 0.10 eV on average, which passed narrowly. Most were measured by only one laboratory each, 17 have pure silicon as one side, and only three differ in tin, by up to 10%. The four barriers for electrons all join silicon to alloys with at most 35% germanium, so those in germanium-rich or tin alloys are unchecked, as are junctions of germanium with its tin alloys, the (110) face and the gaps.", "properties": {"barrier for holes": {"bar": "met", "least_change_taken_as_resolved": "0.2 eV"}, "barrier for electrons": {"bar": "missed, with only four measured junctions against the six needed, though those were 0.05 eV off on average", "least_change_taken_as_resolved": "0.2 eV"}}}, "limits": "The atoms are at rest and the interfaces abrupt. Each layer is taken as coherent and uniform, whether or not it could be grown so. This method's gaps are mostly too small, by up to about 0.3 eV in cubic III–V compounds, 0.5 in cubic II–VI ones and 0.9 in ZnO, so it can close a narrow gap that is really open. Against the centre of the top levels in cells of 256 atoms, in r²SCAN without spin–orbit coupling, an alloy's valence edge was mostly within 0.04 eV, but up to 0.12 too low in alloys of very unlike anions, whose highest, partly localised level lay up to 0.18 above it. The small cell also mixes the valleys, so the conduction edge can lie 0.3 eV above the cell's lowest level, and is then uncertain by about 0.1.", "definition": "A barrier is the step in energy that a carrier meets in passing from the first layer into the second, as the mean of the superlattice's two interfaces. For electrons it is the second layer's conduction edge less the first's, and for holes the first layer's valence edge less the second's.", "barriers_eV": {"HSE06": {"electrons": 0.125, "holes": -0.326}, "HSE06 with spin–orbit coupling": {"electrons": 0.125, "holes": -0.355}}, "alignment_as_calculated": "of type II, with electrons in the first layer and holes in the second, whose edges lie 0.69 eV apart, though its smaller barrier is near enough to zero for the method's error to change the type", "first_layer": {"material": "Si0.90625Ge0.09375", "cell": "one special quasirandom structure of 32 atoms", "unstrained_a_by_Vegards_law_A": 5.452, "mean_strain_in_plane_percent": -0.37, "strain_along_growth_axis_percent": 0.22, "mean_tensile_stress_in_plane_GPa": -0.6, "mean_bond_lengths_A": {"Ge–Ge": 2.423, "Si–Ge": 2.382, "Si–Si": 2.351}, "band_gap_eV": {"HSE06": 1.071, "HSE06 with spin–orbit coupling": 1.046}, "HSE06_valleys_above_conduction_edge_eV": {"Δ": [0.0, 0.0, 0.05], "X": [0.09, 0.13, 0.15], "L": [1.01, 1.01, 1.02, 1.01], "Γ": [2.14]}, "splitting_of_top_two_valence_bands_from_its_parents_under_this_strain_eV": 0.025, "small_cells_own_highest_level_above_the_valence_edge_eV": 0.0, "structure_before_relaxing": {"cell_A": [[7.682, 0.0, 0.0], [0.0, 7.682, 0.0], [0.0, 0.0, 10.942]], "symbols": ["Si", "Si", "Si", "Si", "Si", "Si", "Si", "Si", "Si", "Si", "Si", "Si", "Si", "Si", "Si", "Si", "Si", "Si", "Si", "Si", "Si", "Si", "Ge", "Si", "Si", "Si", "Si", "Si", "Si", "Ge", "Si", "Ge"], "positions_A": [[0.0, 0.0, 0.684], [1.92, 0.0, 2.052], [1.92, 1.92, 3.419], [0.0, 1.92, 4.787], [0.0, 0.0, 6.155], [1.92, 0.0, 7.522], [1.92, 1.92, 8.89], [0.0, 1.92, 10.258], [0.0, 3.841, 0.684], [1.92, 3.841, 2.052], [1.92, 5.762, 3.419], [0.0, 5.762, 4.787], [0.0, 3.841, 6.155], [1.92, 3.841, 7.522], [1.92, 5.762, 8.89], [0.0, 5.762, 10.258], [3.841, 0.0, 0.684], [5.762, 0.0, 2.052], [5.762, 1.92, 3.419], [3.841, 1.92, 4.787], [3.841, 0.0, 6.155], [5.762, 0.0, 7.522], [5.762, 1.92, 8.89], [3.841, 1.92, 10.258], [3.841, 3.841, 0.684], [5.762, 3.841, 2.052], [5.762, 5.762, 3.419], [3.841, 5.762, 4.787], [3.841, 3.841, 6.155], [5.762, 3.841, 7.522], [5.762, 5.762, 8.89], [3.841, 5.762, 10.258]]}, "structure_after_relaxing": {"cell_A": [[7.682, 0.0, 0.0], [0.0, 7.682, 0.0], [0.0, 0.0, 10.928]], "symbols": ["Si", "Si", "Si", "Si", "Si", "Si", "Si", "Si", "Si", "Si", "Si", "Si", "Si", "Si", "Si", "Si", "Si", "Si", "Si", "Si", "Si", "Si", "Ge", "Si", "Si", "Si", "Si", "Si", "Si", "Ge", "Si", "Ge"], "positions_A": [[0.007, -0.002, 0.692], [1.917, 0.0, 2.059], [1.917, 1.917, 3.415], [0.004, 1.916, 4.776], [0.004, -0.001, 6.138], [1.917, 0.003, 7.509], [1.92, 1.92, 8.88], [0.028, 1.918, 10.27], [0.004, 3.845, 0.687], [1.917, 3.841, 2.059], [1.921, 5.765, 3.41], [0.007, 5.765, 4.77], [0.028, 3.84, 6.117], [1.917, 3.838, 7.508], [1.897, 5.762, 8.858], [0.005, 5.766, 10.248], [3.834, 0.02, 0.713], [5.765, 0.004, 2.054], [5.765, 1.921, 3.42], [3.837, 1.916, 4.777], [3.837, -0.004, 6.143], [5.765, -0.02, 7.489], [5.761, 1.895, 8.902], [3.812, 1.917, 10.271], [3.837, 3.821, 0.708], [5.765, 3.837, 2.054], [5.761, 5.761, 3.414], [3.834, 5.765, 4.771], [3.813, 3.844, 6.122], [5.765, 3.863, 7.487], [5.786, 5.786, 8.878], [3.838, 5.765, 10.249]]}}, "second_layer": {"material": "Si0.5625Ge0.4375", "cell": "one special quasirandom structure of 32 atoms", "unstrained_a_by_Vegards_law_A": 5.527, "mean_strain_in_plane_percent": -1.72, "strain_along_growth_axis_percent": 0.99, "mean_tensile_stress_in_plane_GPa": -2.8, "mean_bond_lengths_A": {"Ge–Ge": 2.419, "Si–Ge": 2.378, "Si–Si": 2.341}, "band_gap_eV": {"HSE06": 0.871, "HSE06 with spin–orbit coupling": 0.816}, "HSE06_valleys_above_conduction_edge_eV": {"Δ": [0.0, 0.0, 0.23], "X": [0.14, 0.14, 0.33], "L": [0.69, 0.68, 0.69, 0.67], "Γ": [1.98]}, "splitting_of_top_two_valence_bands_from_its_parents_under_this_strain_eV": 0.082, "small_cells_own_highest_level_above_the_valence_edge_eV": 0.005, "structure_before_relaxing": {"cell_A": [[7.682, 0.0, 0.0], [0.0, 7.682, 0.0], [0.0, 0.0, 11.236]], "symbols": ["Si", "Si", "Ge", "Si", "Si", "Si", "Ge", "Si", "Ge", "Si", "Si", "Si", "Ge", "Ge", "Si", "Ge", "Si", "Si", "Si", "Si", "Si", "Ge", "Si", "Ge", "Ge", "Ge", "Si", "Ge", "Ge", "Ge", "Si", "Ge"], "positions_A": [[0.0, 0.0, 0.702], [1.92, 0.0, 2.107], [1.92, 1.92, 3.511], [0.0, 1.92, 4.916], [0.0, 0.0, 6.32], [1.92, 0.0, 7.724], [1.92, 1.92, 9.129], [0.0, 1.92, 10.533], [0.0, 3.841, 0.702], [1.92, 3.841, 2.107], [1.92, 5.762, 3.511], [0.0, 5.762, 4.916], [0.0, 3.841, 6.32], [1.92, 3.841, 7.724], [1.92, 5.762, 9.129], [0.0, 5.762, 10.533], [3.841, 0.0, 0.702], [5.762, 0.0, 2.107], [5.762, 1.92, 3.511], [3.841, 1.92, 4.916], [3.841, 0.0, 6.32], [5.762, 0.0, 7.724], [5.762, 1.92, 9.129], [3.841, 1.92, 10.533], [3.841, 3.841, 0.702], [5.762, 3.841, 2.107], [5.762, 5.762, 3.511], [3.841, 5.762, 4.916], [3.841, 3.841, 6.32], [5.762, 3.841, 7.724], [5.762, 5.762, 9.129], [3.841, 5.762, 10.533]]}, "structure_after_relaxing": {"cell_A": [[7.682, 0.0, 0.0], [0.0, 7.682, 0.0], [0.0, 0.0, 11.164]], "symbols": ["Si", "Si", "Ge", "Si", "Si", "Si", "Ge", "Si", "Ge", "Si", "Si", "Si", "Ge", "Ge", "Si", "Ge", "Si", "Si", "Si", "Si", "Si", "Ge", "Si", "Ge", "Ge", "Ge", "Si", "Ge", "Ge", "Ge", "Si", "Ge"], "positions_A": [[-0.007, 0.02, 0.723], [1.913, -0.016, 2.072], [1.921, 1.907, 3.488], [-0.015, 1.884, 4.88], [0.021, -0.007, 6.254], [1.914, -0.018, 7.632], [1.891, 1.875, 9.071], [-0.018, 1.884, 10.483], [0.02, 3.821, 0.695], [1.911, 3.859, 2.122], [1.892, 5.777, 3.461], [0.003, 5.798, 4.853], [-0.008, 3.847, 6.226], [1.913, 3.858, 7.686], [1.92, 5.804, 9.044], [0.003, 5.801, 10.453], [3.847, -0.008, 0.749], [5.768, 0.002, 2.098], [5.763, 1.876, 3.516], [3.857, 1.884, 4.88], [3.821, 0.02, 6.28], [5.769, 0.003, 7.658], [5.789, 1.903, 9.097], [3.859, 1.884, 10.485], [3.82, 3.85, 0.724], [5.769, 3.838, 2.155], [5.789, 5.804, 3.49], [3.838, 5.799, 4.852], [3.85, 3.819, 6.254], [5.771, 3.837, 7.715], [5.762, 5.778, 9.069], [3.838, 5.801, 10.454]]}}, "superlattice_before_relaxing": {"cell_A": [[7.682, 0.0, 0.0], [0.0, 7.682, 0.0], [0.0, 0.0, 33.137]], "symbols": ["Si", "Si", "Si", "Si", "Si", "Si", "Si", "Si", "Si", "Si", "Si", "Si", "Si", "Si", "Si", "Si", "Si", "Si", "Si", "Si", "Si", "Si", "Ge", "Si", "Si", "Si", "Si", "Si", "Si", "Ge", "Si", "Ge", "Si", "Si", "Si", "Si", "Si", "Si", "Si", "Si", "Si", "Si", "Si", "Si", "Si", "Si", "Si", "Si", "Si", "Si", "Ge", "Si", "Si", "Si", "Ge", "Si", "Ge", "Si", "Si", "Si", "Ge", "Ge", "Si", "Ge", "Si", "Si", "Si", "Si", "Si", "Ge", "Si", "Ge", "Ge", "Ge", "Si", "Ge", "Ge", "Ge", "Si", "Ge", "Si", "Si", "Ge", "Si", "Ge", "Si", "Si", "Si", "Si", "Si", "Si", "Si", "Ge", "Ge", "Si", "Ge"], "positions_A": [[0.007, 7.68, 0.692], [1.917, 0.0, 2.059], [1.917, 1.917, 3.415], [0.004, 1.916, 4.776], [0.004, 7.681, 6.138], [1.917, 0.003, 7.509], [1.92, 1.92, 8.88], [0.028, 1.918, 10.27], [0.004, 3.845, 0.687], [1.917, 3.841, 2.059], [1.921, 5.765, 3.41], [0.007, 5.765, 4.77], [0.028, 3.84, 6.117], [1.917, 3.838, 7.508], [1.897, 5.762, 8.858], [0.005, 5.766, 10.248], [3.834, 0.02, 0.713], [5.765, 0.004, 2.054], [5.765, 1.921, 3.42], [3.837, 1.916, 4.777], [3.837, 7.678, 6.143], [5.765, 7.662, 7.489], [5.761, 1.895, 8.902], [3.812, 1.917, 10.271], [3.837, 3.821, 0.708], [5.765, 3.837, 2.054], [5.761, 5.761, 3.414], [3.834, 5.765, 4.771], [3.813, 3.844, 6.122], [5.765, 3.863, 7.487], [5.786, 5.786, 8.878], [3.838, 5.765, 10.249], [0.007, 7.68, 11.62], [1.917, 0.0, 12.987], [1.917, 1.917, 14.343], [0.004, 1.916, 15.704], [0.004, 3.845, 11.615], [1.917, 3.841, 12.987], [1.921, 5.765, 14.338], [0.007, 5.765, 15.698], [3.834, 0.02, 11.641], [5.765, 0.004, 12.982], [5.765, 1.921, 14.348], [3.837, 1.916, 15.705], [3.837, 3.821, 11.636], [5.765, 3.837, 12.982], [5.761, 5.761, 14.342], [3.834, 5.765, 15.699], [7.675, 0.02, 17.115], [1.913, 7.666, 18.464], [1.921, 1.907, 19.88], [7.667, 1.884, 21.272], [0.021, 7.675, 22.646], [1.914, 7.664, 24.024], [1.891, 1.875, 25.463], [7.664, 1.884, 26.875], [0.02, 3.821, 17.087], [1.911, 3.859, 18.514], [1.892, 5.777, 19.853], [0.003, 5.798, 21.245], [7.674, 3.847, 22.618], [1.913, 3.858, 24.078], [1.92, 5.804, 25.436], [0.003, 5.801, 26.845], [3.847, 7.674, 17.141], [5.768, 0.002, 18.49], [5.763, 1.876, 19.908], [3.857, 1.884, 21.272], [3.821, 0.02, 22.672], [5.769, 0.003, 24.05], [5.789, 1.903, 25.489], [3.859, 1.884, 26.877], [3.82, 3.85, 17.116], [5.769, 3.838, 18.547], [5.789, 5.804, 19.882], [3.838, 5.799, 21.244], [3.85, 3.819, 22.646], [5.771, 3.837, 24.107], [5.762, 5.778, 25.461], [3.838, 5.801, 26.846], [7.675, 0.02, 28.278], [1.913, 7.666, 29.628], [1.921, 1.907, 31.044], [7.667, 1.884, 32.435], [0.02, 3.821, 28.251], [1.911, 3.859, 29.677], [1.892, 5.777, 31.017], [0.003, 5.798, 32.409], [3.847, 7.674, 28.304], [5.768, 0.002, 29.654], [5.763, 1.876, 31.072], [3.857, 1.884, 32.436], [3.82, 3.85, 28.28], [5.769, 3.838, 29.71], [5.789, 5.804, 31.045], [3.838, 5.799, 32.408]]}, "superlattice_after_relaxing": {"cell_A": [[7.682, 0.0, 0.0], [0.0, 7.682, 0.0], [0.0, 0.0, 33.137]], "symbols": ["Si", "Si", "Si", "Si", "Si", "Si", "Si", "Si", "Si", "Si", "Si", "Si", "Si", "Si", "Si", "Si", "Si", "Si", "Si", "Si", "Si", "Si", "Ge", "Si", "Si", "Si", "Si", "Si", "Si", "Ge", "Si", "Ge", "Si", "Si", "Si", "Si", "Si", "Si", "Si", "Si", "Si", "Si", "Si", "Si", "Si", "Si", "Si", "Si", "Si", "Si", "Ge", "Si", "Si", "Si", "Ge", "Si", "Ge", "Si", "Si", "Si", "Ge", "Ge", "Si", "Ge", "Si", "Si", "Si", "Si", "Si", "Ge", "Si", "Ge", "Ge", "Ge", "Si", "Ge", "Ge", "Ge", "Si", "Ge", "Si", "Si", "Ge", "Si", "Ge", "Si", "Si", "Si", "Si", "Si", "Si", "Si", "Ge", "Ge", "Si", "Ge"], "positions_A": [[-0.001, 7.68, 0.685], [1.918, 0.005, 2.041], [1.919, 1.918, 3.403], [0.004, 1.917, 4.765], [0.007, 7.681, 6.13], [1.917, 0.003, 7.506], [1.92, 1.921, 8.878], [0.03, 1.919, 10.271], [-0.005, 3.843, 0.67], [1.918, 3.835, 2.034], [1.921, 5.763, 3.388], [0.013, 5.763, 4.761], [0.03, 3.839, 6.109], [1.917, 3.837, 7.503], [1.897, 5.76, 8.856], [0.006, 5.763, 10.249], [3.842, 0.018, 0.7], [5.764, -0.003, 2.054], [5.764, 1.921, 3.41], [3.837, 1.917, 4.768], [3.835, 7.677, 6.136], [5.766, 7.661, 7.484], [5.762, 1.895, 8.9], [3.811, 1.919, 10.272], [3.846, 3.823, 0.686], [5.764, 3.844, 2.047], [5.761, 5.76, 3.416], [3.829, 5.763, 4.762], [3.811, 3.843, 6.115], [5.766, 3.862, 7.48], [5.786, 5.784, 8.876], [3.837, 5.763, 10.25], [0.01, 7.679, 11.619], [1.917, -0.003, 12.99], [1.917, 1.911, 14.352], [0.002, 1.894, 15.709], [0.006, 3.844, 11.623], [1.917, 3.843, 13.003], [1.921, 5.77, 14.358], [-0.007, 5.787, 15.705], [3.832, 0.02, 11.64], [5.765, 0.006, 12.976], [5.765, 1.914, 14.354], [3.839, 1.895, 15.71], [3.836, 3.821, 11.644], [5.766, 3.835, 12.989], [5.762, 5.768, 14.338], [3.848, 5.787, 15.705], [7.678, -0.0, 17.09], [1.918, 7.661, 18.443], [1.921, 1.904, 19.863], [7.667, 1.882, 21.261], [0.02, 7.675, 22.64], [1.912, 7.665, 24.022], [1.889, 1.872, 25.468], [7.664, 1.882, 26.887], [0.017, 3.84, 17.086], [1.917, 3.862, 18.503], [1.898, 5.779, 19.844], [0.002, 5.801, 21.231], [7.673, 3.848, 22.61], [1.912, 3.859, 24.078], [1.919, 5.808, 25.439], [0.004, 5.807, 26.855], [3.846, 7.679, 17.094], [5.764, 0.005, 18.465], [5.762, 1.87, 19.898], [3.856, 1.881, 21.263], [3.821, 0.022, 22.67], [5.769, 0.005, 24.05], [5.789, 1.901, 25.497], [3.858, 1.881, 26.889], [3.824, 3.844, 17.091], [5.764, 3.834, 18.543], [5.784, 5.809, 19.866], [3.839, 5.802, 21.241], [3.851, 3.817, 22.643], [5.771, 3.837, 24.111], [5.762, 5.781, 25.468], [3.837, 5.807, 26.856], [7.674, 0.022, 28.301], [1.911, 7.668, 29.657], [1.92, 1.915, 31.072], [7.659, 1.913, 32.464], [0.022, 3.822, 28.258], [1.909, 3.859, 29.692], [1.889, 5.771, 31.041], [0.004, 5.77, 32.446], [3.847, 7.674, 28.329], [5.769, 0.001, 29.686], [5.762, 1.89, 31.089], [3.864, 1.913, 32.464], [3.816, 3.853, 28.288], [5.77, 3.841, 29.714], [5.792, 5.792, 31.07], [3.836, 5.769, 32.433]]}, "run_times": ["r²SCAN+rVV10 relaxation of a strained layer in VASP, 2 runs (32 atoms): 487 to 798 s each on 16 vCPUs (AMD EPYC).", "r²SCAN and HSE06 levels of a strained layer in VASP, 2 runs (32 atoms): 764 to 1,231 s each on 16 vCPUs (AMD EPYC).", "r²SCAN levels of a strained layer, without and with spin–orbit coupling, in VASP, 2 runs (32 atoms): 536 to 1,069 s each on 16 vCPUs (AMD EPYC, Intel Xeon).", "r²SCAN relaxation of the superlattice in VASP (96 atoms): 611 s on 60 vCPUs (Intel Xeon)."]}